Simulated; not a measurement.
{"formula": "BaO2", "space_group": "I4/mmm", "property": "the electronic and static permittivities, Born charges and optical vibrations at Γ", "method": {"name": "the dielectric response, starting from the crystal as relaxed in r²SCAN", "program": "our DFT code", "run_in": "r²SCAN", "as_run": ["Our DFT code calculated the response to a field and the vibrations at Γ by perturbation theory in r²SCAN, for the relaxed crystal."], "by_quantity": ["birefringence: r²SCAN, of the electrons alone, at long wavelengths; in size", "refractive index: r²SCAN, of the electrons alone, at long wavelengths"], "in_general": "Perturbation theory gives the electronic permittivity and, except in most magnets, the Born charges. Where it can't take the ground state's functional, another stands in. Harmonic vibrations give the ions' part. Against measurements, r²SCAN's electronic permittivity was typically 5% off (HSE06's 2%), at worst 31% high or 66% low, and the top frequency 3%. Across 120 crystals, r²SCAN's static permittivity was typically 4% off below 20, and 21% above. Our DFT code gives the electrons' response and force constants. A repeat uses VASP. Our own scripts take slopes where runs give only forces or Berry phases, impose symmetry and sum rules, find the modes, and apply Gonze and Lee's formulas."}, "notes": ["Our DFT code calculated the response to a field and the vibrations at Γ by perturbation theory in r²SCAN, for the relaxed crystal."], "structure": {"cell": {"a": 3.81, "c": 6.858}, "sites": [["Ba", "2a", 0, 0, 0], ["O", "4e", 0, 0, 0.3921]], "relaxed_in": "r²SCAN", "starting_structure": "a measured one from the Crystallography Open Database"}, "values": {"electronic_permittivity": 3.36, "static_permittivity": 14.0, "refractive_index": 1.832, "birefringence": 0.069, "lowest_optical_vibration_at_Γ_in_cm⁻¹": 169, "highest_vibration_at_Γ_without_the_longitudinal_shift_in_cm⁻¹": 908, "highest_vibration_at_Γ_with_the_longitudinal_shift_in_cm⁻¹": 908}, "notes_on_the_results": {"notes": ["Electronic permittivity ε∞, with the ions held: 3.27 in the plane of a and b and 3.53 along c, with a mean of 3.36. Well below the gap and above the vibrations, the mean gives a refractive index of 1.832, and the birefringence is 0.069, with the higher index for a field along c.", "Born charges in e, as means over directions: Ba +2.85, O −1.43.", "Static permittivity, with the ions free and the cell held: 14.5 in the plane of a and b and 13.0 along c, with a mean of 14.0. Of the 10.6 that the ions add to the mean, 7.49 comes from the vibration at 169 cm⁻¹ (kinetic energy 81% O and 19% Ba) and 3.15 from that at 176 cm⁻¹ (81% O and 19% Ba). The polar vibrations' mean frequency, weighted by what each adds and taken over inverse squares, is 171 cm⁻¹.", "Optical vibrations at Γ, without the longitudinal shift, in cm⁻¹: 169* (×2), 176*, 187 (×2), 908. Those marked * are infrared-active. The lowest one's kinetic energy is 81% O and 19% Ba, and the highest one's 100% O. With the field that a long polar wave brings, the polar vibrations reach 355 cm⁻¹ at most, so the highest frequency is still the 908 of one that isn't polar."]}, "run_times": {"this_calculation": ["Our DFT code, r²SCAN DFPT Γ-point phonons, permittivity and Born charges with their ground state (3 atoms, 7×7×7 k-mesh): 42 s on 4 vCPUs (Intel Xeon)."]}}